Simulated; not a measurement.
{"formula": "AgBi2SbS5", "space_group": "Cmc2_1", "property": "refractive index and optical absorption", "method": {"name": "r²SCAN with spin–orbit coupling, by independent particles, with the shift that would give HSE06's gap without the coupling, and without excitons, local fields or phonons", "program": "dft", "known_error": "In our tests it missed 15 measured gaps of compounds of Tl, Pb or Bi by 0.4 eV on average, mostly too low, and eight refractive indices were 4% too high."}, "notes": ["Each transition is smeared by 0.1 eV, which limits how well an onset is placed.", "The remaining notes are on the crystal's structure and ground state.", "The ground state's two gaps alone don't show whether spin–orbit coupling has inverted the bands.", "r²SCAN+rVV10 puts Cu's and Ag's filled d levels too high, so such a compound's gap is typically 0.6 to 1.1 eV too narrow, and can close.", "With spin–orbit coupling a gap in r²SCAN+rVV10 is usually too narrow, unless the bands are inverted, so it needn't be nearer the real one than the gap without."], "caution": "Some of these results are doubtful; see the notes after them.", "values": {"refractive_index_at_long_wavelengths": 3.6, "electronic_permittivity": 12.9, "refractive_index_at_589_nm": 4.23, "refractive_index_at_589_nm_by_polarisation": {"along a": 4.43, "along b": 4.43, "along c": 3.81}, "birefringence_at_long_wavelengths": 0.411, "birefringence_at_589_nm": 0.623, "abbe_number": null, "onset_of_direct_absorption_at_1_per_μm_eV": 0.92, "onset_above_band_gap_eV": 0.11, "onset_of_direct_absorption_at_10_per_μm_eV": 1.74, "direct_absorption_at_589_nm_per_μm": 24, "efficiency_of_an_ideal_solar_cell_0.5_μm_thick_by_direct_absorption_percent": 23.6}, "structure": {"cell": {"a": 3.932, "b": 16.979, "c": 13.189}, "sites": [["Ag", "4a", 0, 0.0642, 0], ["Bi", "4a", 0, 0.3752, 0.1962], ["Bi", "4a", 0, 0.4153, 0.7916], ["Sb", "4a", 0, 0.2661, 0.4439], ["S", "4a", 0, 0.0107, 0.1734], ["S", "4a", 0, 0.1205, 0.4424], ["S", "4a", 0, 0.2171, 0.7664], ["S", "4a", 0, 0.2208, 0.0675], ["S", "4a", 0, 0.4478, 0.3785]], "relaxed_in": "r²SCAN+rVV10", "starting_structure": "a calculated one from the Alexandria database"}, "ground_state": {"method": "r²SCAN+rVV10", "program": "dft", "energy_above_hull_meV_per_atom": 51, "magnetic_order": "none"}, "notes_on_the_results": {"notes": ["Every transition is moved up by 0.28 eV, which without the coupling would make the least direct gap 1.08 eV, as in HSE06. The coupling narrows r²SCAN's least direct gap by 0.22 eV, to 0.59 eV, which the shift makes 0.86 eV. It narrows r²SCAN's band gap by 0.25 eV, and the same change turns the 1.06 eV in HSE06 into 0.81 eV.", "Some polarisation reaches 1 per μm at 0.86 eV, and at 1.36 eV all of them do, a spread of 0.50 eV. By axis, it is first reached at 0.98 eV along a, 1.36 eV along b and 0.86 eV along c.", "Up to 8 eV, the mean ε₂, smoothed by 0.1 eV, has a peak of 15 at 2.9 eV.", "Light of 589 nm lies above the direct gap, so the index there is the real part of a complex one, which we haven't tested and which can change fast with the wavelength. The mean index doesn't rise from 656 nm to 486, where it is 4.34 and 4.10, so it has no Abbe number.", "Sunlight (AM1.5G) offers 53.9 mA/cm² above the band gap of 0.81 eV, of which a film 500 nm thick on a mirror, with no reflection at its front, absorbs 49.1 by direct transitions. With only the radiative loss of a perfect absorber with that gap, a film's efficiency would be 23.6%.", "Without the coupling, by the same functional and shift, absorption would reach 1 per μm at 1.18 eV, which is 0.12 eV above its band gap of 1.06 eV; the spread between polarisations would be 0.58 eV; at 589 nm the absorption would be 8.2 per μm and the index 4.18; a film's efficiency would be 28.0%.", "The coupling could be strong enough here to have inverted the bands, which this crystal's symmetry wouldn't show. If it has, this isn't an ordinary insulator's spectrum."]}, "run_times": {"this_property": ["r²SCAN single point (18 atoms, 24 k-points): 18 s on 4 vCPUs (AMD EPYC).", "r²SCAN single point (18 atoms, 120 k-points): 11 s on 16 vCPUs (AMD EPYC).", "r²SCAN single point with band energies, 2 runs (18 atoms, 81 k-points): 11 s (bands at 11 k-points) and 26 s (bands at 85 k-points) on 16 vCPUs (AMD EPYC).", "r²SCAN single point with band energies (18 atoms, 81 k-points, bands at 7 k-points): 49 s on 4 vCPUs (AMD EPYC).", "HSE06 single point with band energies (18 atoms, 40 k-points, bands at 3 k-points): 51 s on 32 vCPUs (AMD EPYC).", "HSE06 single point (18 atoms, 40 k-points): 29 s on 32 vCPUs (AMD EPYC).", "r²SCAN+SOC single point with band energies (18 atoms, 48 k-points, with a search for the band edges over many further k-points): 37 s on 16 vCPUs (AMD EPYC).", "r²SCAN+SOC ground state and band symmetries (18 atoms, 128 k-points): 4.1 min on 16 vCPUs (AMD EPYC).", "r²SCAN+SOC single point with independent-particle optics (18 atoms, 135 k-points, 1,080-point k-mesh for the optics, 350 bands): 17 min on 16 vCPUs (AMD EPYC).", "r²SCAN single point with independent-particle optics (18 atoms, 135 k-points, 1,080-point k-mesh for the optics, 175 bands): 2.1 min on 16 vCPUs (AMD EPYC).", "r²SCAN single point with independent-particle optics (18 atoms, 96 k-points, 175 bands, k·p interpolation between the k-points): 3.0 min on 4 vCPUs (AMD EPYC).", "Together these used 7.5 vCPU-hours."]}}